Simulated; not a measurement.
{"formula": "NbMoRu", "space_group": "P4/nmm", "property": "Mössbauer parameters", "of": {"nucleus": "99Ru"}, "method": {"name": "r²SCAN", "program": "dft", "known_error": "In our tests its isomer shifts missed 11 measured ones by 0.06 mm/s on average, of a range of 1.9."}, "notes": ["The parameters are for atoms at rest. Velocities are for the γ ray of 89.4 keV. The coupling is eQVzz, for the excited level's tabulated quadrupole moment Q of +231 mb (Stone, IAEA, INDC(NDS)-0833, 2021).", "The isomer shift is against Ru metal, from the density at the nucleus by a straight line that is fitted to the measured shifts of 11 sites. Four of those are complex ions, which we calculated in salts of our own choice. We haven't compared this nucleus's calculated couplings with measured ones."], "structure": {"origin_choice": 2, "cell": {"a": 3.164, "c": 9.521}, "sites": [["Nb", "2c", 0.25, 0.25, 0.2402], ["Mo", "2c", 0.25, 0.25, 0.5773], ["Ru", "2c", 0.25, 0.25, 0.9028]], "relaxed_in": "r²SCAN", "starting_structure": "a calculated one from the Alexandria database"}, "values": {"sites": {"Ru": {"isomer_shift_mm_per_s": -0.11, "quadrupole_coupling_mm_per_s": -0.09, "Vzz_1e21_V_per_m2": -1.14, "asymmetry": 0, "Vzz_axis": "along c"}}}, "ground_state": {"method": "r²SCAN", "program": "dft", "energy_above_hull_meV_per_atom": 107, "magnetic_order": "none"}, "notes_on_the_results": {"notes": ["By Löwdin's projections, Ru's d orbitals hold 7.30 electrons, and dxy + dx²−y² − (dxz + dyz)/2 − dz² is +0.04, with z along the axis of Vzz. These counts move charge from anions to cations, so they compare only between sites with like neighbours, and to about 0.03 electron. A positive imbalance makes Vzz more positive, but uneven p orbitals, which aren't counted, often outweigh it."]}, "run_times": {"this_property": ["r²SCAN single point with electric field gradients (6 atoms, 3,888 k-points): 16 s on 16 vCPUs (Intel Xeon).", "r²SCAN single point with electric field gradients (6 atoms, 1,960 k-points): 24 s on 4 vCPUs (Intel Xeon).", "r²SCAN single point (6 atoms, 968 k-points): 27 s on 4 vCPUs (Intel Xeon).", "Together these used 7.7 vCPU-minutes."]}}